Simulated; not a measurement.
{"formula": "SrGaTeO6", "space_group": "P-31c", "property": "magnetocrystalline anisotropy and orbital moments", "method": {"name": "r²SCAN with spin–orbit coupling, by second variation with a local stand-in for r²SCAN's exchange–correlation kernel in the spins' response", "program": "dft", "known_error": "On 20 ferromagnetic metals in our tests, given their measured structures and orders, it had the measured easy direction for 15 and the anisotropy constant within a factor of two for 10, but another order can reverse its sign."}, "notes": ["These values belong to the calculated collinear order, which may well not be the real one, and another order would have others.", "The finest k-mesh has 1,568 points, with 141 empty bands and a smearing of 0.1 eV.", "The remaining notes are on the crystal's structure and ground state.", "Without a U, r²SCAN can turn an insulating oxide or halide with moments into a metal.", "r²SCAN can give a metal moments that are too large, or that the real one lacks, and can choose the wrong order."], "values": {"anisotropy_constant_MJ_per_m3": null}, "structure": {"cell": {"a": 5.184, "c": 10.719}, "sites": [["Sr", "2b", 0, 0, 0], ["Ga", "2c", "1/3", "2/3", 0.25], ["Te", "2d", "2/3", "1/3", 0.25], ["O", "12i", 0.0084, 0.3827, 0.649]], "relaxed_in": "r²SCAN", "starting_structure": "a calculated one from the Alexandria database"}, "ground_state": {"method": "r²SCAN", "program": "dft", "energy_above_hull_meV_per_atom": 122, "magnetic_order": "ferromagnetic", "kind_of_order_is_decided_in_this_method": false}, "notes_on_the_results": {"notes": ["None of the figures below is given as a value, since it is an oxide or a halide that comes out as a metal, which is often false and then spoils the anisotropy.", "Spin–orbit coupling is added to the collinear state by second variation. In r²SCAN the spin moments within atomic spheres are O 0.16 μB. The net spin moment gives μ₀M = 0.09 T.", "The easy axis comes out as c. Spins at right angles to it, along [1 −1 0], cost 0.0013 meV per magnetic atom more, so K = 0.0097 MJ/m³, to within about 0.0253 from the k-points and their smearing.", "Orbital moments within atomic spheres are all under 0.002 μB."]}, "run_times": {"this_property": ["r²SCAN single point with force-theorem magnetic anisotropy, 2 runs (18 atoms, 196 k-points, spin-polarised): 46 s and 2.2 min (1,568-point k-mesh for the non-self-consistent bands) on 16 vCPUs (AMD EPYC).", "pymatgen, Ewald sums of magnetic dipoles: 1 s on 4 vCPUs (AMD EPYC).", "Together these used 48 vCPU-minutes."]}}